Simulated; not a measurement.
{"material": "amorphous Co₇₃B₂₀Zr₇", "nominal_atomic_percent": {"B": 20.0, "Co": 73.0, "Zr": 7.0}, "how_its_cells_were_made": "The learned potential PET-OMat-S 1.0 cooled 4 melts of about 100 atoms (starting temperature 2500 to 2600 K) at 69 to 72 K/ps, with its pressure corrected to DFT's, to 45% of their starting temperature, and then to 300 K in a few ps. VASP, in r²SCAN at one k-point, with collinear spin from a ferromagnetic start, then relaxed each glass's atoms and volume at 0 K. So fast a quench leaves more disorder than a real glass has, and the composition may really crystallise or unmix.", "cell": "Number 2 of 4. One cell's values scatter about the glass's.", "atoms_in_the_cell": {"B": 20, "Co": 74, "Zr": 7}, "structure": {"method": "A learned potential's quench, relaxed in r²SCAN by VASP.", "cubic_cell_side_angstrom": 10.195, "positions_angstrom": {"B": [[1.8, 5.82, 4.96], [9.1, 8.08, 4.12], [7.2, 1.24, 7.98], [1.26, 1.83, 6.33], [4.08, 0.13, 2.1], [3.04, 2.59, 3.91], [4.94, 9.15, 8.19], [5.84, 3.08, 5.92], [9.59, 9.52, 0.99], [9.03, 4.97, 0.89], [9.32, 0.79, 4.04], [3.35, 2.29, 8.17], [6.72, 6.55, 9.95], [0.39, 9.19, 6.94], [5.35, 4.7, 2.29], [6.6, 1.9, 1.52], [5.64, 3.36, 1.08], [1.51, 7.54, 1.8], [6.42, 2.63, 4.35], [4.83, 6.7, 4.99]], "Co": [[9.19, 4.83, 2.84], [7.72, 4.11, 5.07], [9.87, 3.05, 6.41], [5.28, 1.53, 7.54], [1.24, 5.57, 6.99], [4.13, 9.75, 6.39], [8.49, 6.3, 4.57], [0.68, 6.6, 3.54], [0.34, 7.96, 0.19], [3.67, 3.54, 1.9], [10.17, 4.82, 5.04], [3.26, 1.8, 6.06], [2.9, 7.09, 0.38], [7.26, 5.81, 1.56], [6.71, 2.2, 9.71], [5.02, 1.77, 2.93], [2.43, 1.53, 2.25], [2.45, 2.35, 10.03], [4.62, 3.76, 4.38], [1.87, 9.97, 5.94], [7.25, 7.73, 3.03], [2.96, 7.84, 5.05], [4.58, 1.45, 0.57], [4.88, 7.51, 6.9], [3.48, 5.69, 5.98], [0.81, 3.22, 1.47], [0.08, 1.7, 9.94], [3.47, 5.63, 8.43], [6.29, 10.06, 9.36], [9.31, 2.82, 3.83], [4.29, 9.2, 0.28], [6.91, 3.63, 2.74], [9.29, 7.24, 2.02], [6.73, 3.46, 7.62], [6.14, 9.96, 1.67], [7.65, 8.34, 0.57], [4.66, 3.43, 9.35], [0.65, 7.52, 5.69], [4.94, 5.37, 0.42], [10.04, 1.16, 2.14], [1.62, 3.39, 7.96], [6.12, 5.85, 3.73], [5.83, 5.52, 8.28], [5.01, 7.44, 9.31], [3.15, 8.62, 2.37], [8.83, 6.45, 9.79], [2.12, 3.76, 5.62], [2.58, 4.63, 0.16], [5.46, 1.1, 5.18], [6.78, 7.44, 5.61], [1.14, 1.73, 4.37], [6.58, 9.69, 6.88], [8.77, 8.33, 6.28], [8.79, 2.53, 8.37], [5.89, 5.24, 6.04], [10.11, 4.1, 9.59], [1.32, 0.88, 8.07], [4.23, 3.75, 7.03], [7.76, 9.74, 4.87], [7.47, 1.31, 3.28], [8.59, 2.95, 1.18], [9.76, 0.65, 6.04], [3.3, 0.38, 4.1], [7.16, 7.74, 8.21], [5.42, 7.45, 1.55], [1.63, 4.16, 3.37], [8.13, 0.69, 0.79], [8.57, 9.51, 2.71], [7.44, 4.46, 9.71], [10.05, 7.49, 8.01], [0.8, 5.65, 1.31], [3.59, 0.39, 8.71], [1.14, 6.02, 9.18], [7.67, 1.77, 5.99]], "Zr": [[2.46, 8.18, 8.0], [0.96, 9.32, 3.57], [5.23, 8.92, 4.02], [3.39, 6.1, 2.89], [8.58, 5.44, 7.32], [9.0, 9.83, 8.7], [1.83, 9.95, 0.47]]}}, "density": {"method": "The volume that VASP's r²SCAN gave after the learned potential's quench.", "known_error": "Against 31 measured amorphous metals it was 3% high on average, and its root-mean-square error in a change was 9%.", "g_per_cm3": 8.17}}